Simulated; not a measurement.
{"material": "amorphous SiO₂/largely crystalline HfO₂ with an oxide layer of 50% Mg and 50% Zr", "family": "dipole layers between amorphous silica and largely crystalline hafnia", "design": {"dopant": "Zr", "codopant": "Mg", "share": 50}, "added_cations_1e14_per_cm2": {"Mg": 3.63, "Zr": 3.63}, "method": "Learned potentials made this structure. NEP89 quenched the two films, and PET-MAD relaxed them, and then, with every mass set to 25 u, melted the middle of the stack at 5000 K, held it at 3200 K for 4.5 ps, cooled it to 1400 K in 9 ps and then to 100 K, and relaxed it. r²SCAN at 500 eV (PAW, Γ point, dipole correction) then relaxed it for up to 12 steps, towards 0.12 eV/Å. Atoms tagged 0 stayed where the potentials put them, and those tagged 2 moved as one body. The undoped stacks' and crystalline oxides' values were calculated beforehand in the DFT code, with the same PAW files. A threshold shift is the vacuum step of a blank, which is the same stack with a layer of HfO₂, less this stack's.", "check_against_measurements": "This method missed its check: for six elements, differences between mean shifts were 0.32 V off, where 0.25 was allowed and predicting no change gives 0.44. That supports a large change's direction, and not its size. The other quantities are unchecked. No measured shift was compared for Zr.", "limits": "There is no silicon channel, gate metal or fixed charge, and the layer was put at the interface by hand. The potentials have no explicit long-range electrostatics. PET-MAD's energies favour large dipoles more than r²SCAN's do, so it probably exaggerates differences between layers. The slab's free faces can set its gap. The melt's height is fixed by an assumed volume for each oxide, which the added thickness mostly repeats.", "note": "This is one small glass. Its step scatters from glass to glass by 0.6 to 1.2 V, depending on the layer, so only the mean of many is a prediction. A state's shares are as the DFT code divides it among the atoms, and another division would give other shares.", "zero_of_the_shifts": "The blank only adds HfO₂ to HfO₂, which should shift nothing, yet its vacuum step lies 0.26 ± 0.05 V from that of the stack with no layer, for an unknown cause. So the zero of these shifts is unsure by about that much, and those from the blank were mostly more negative than the measured ones. This layer's mean shift is negative from the blank and positive from the stack with no layer, so the calculation doesn't show which way it moves a threshold.", "threshold_shift_of_all_cells_V": {"mean": -0.186, "standard_error": 0.068, "cells": 127, "mean_from_the_stack_with_no_layer": 0.075}, "r2SCAN": {"vacuum_step_hafnia_less_silica_eV": 0.509, "slab_gap_eV": 2.554, "highest_filled_state_shares": {"O": 0.96, "Si": 0.0, "Hf": 0.04, "Mg": 0.0, "Zr": 0.0}, "lowest_empty_state_shares": {"O": 0.54, "Si": 0.45, "Hf": 0.0, "Mg": 0.01, "Zr": 0.0}, "threshold_shift_V": -1.861, "largest_force_left_eV_per_angstrom": 1.159, "dopants": {"Mg": {"effective_coordination_number": 3.62, "oxygen_bond_angstrom": 1.994, "share_of_its_oxygens_on_Si": 0.62, "share_of_its_oxygens_on_Hf": 0.5}, "Zr": {"effective_coordination_number": 4.79, "oxygen_bond_angstrom": 2.075, "share_of_its_oxygens_on_Si": 0.38, "share_of_its_oxygens_on_Hf": 0.56}}, "Si_O_Si_bridges": 40, "oxygens_on_one_Si": 15, "O_O_bonds": 0}, "structure_from_the_learned_potentials": {"cell_angstrom": [10.5, 10.5, 29.0], "elements": "O O O O Si O O Si O Si O Si O O O O O Si Si O O Si Si Si O Si O O O Si O O O Si Si O O O Si O Si O O Si O Si O O Si O O O O O Si O O O O O O Si O Si Si O O O Si O O Si O O Hf O O O O O Hf O Hf Hf O O O Hf Hf O Hf Hf O O Hf Hf O O O O O O O O O Hf O O Hf Hf O O O O O O O Hf O O O Hf Hf Hf O Hf Hf O O O Hf O O O Hf O O O Hf O Hf O Hf O O Mg Mg Zr O O Mg O O O O O Zr O Zr Zr O Mg O O", "tags": "11101010110011101010101001111111010100000111000000000001100111001111000111221212221211212222211111112212122121221211212111211122221221122111212211111111111111111111", "positions_angstrom": [[3.458, 5.496, 11.912], [4.336, 8.637, 13.22], [9.133, 3.516, 13.389], [5.884, 2.443, 5.76], [8.436, 4.988, 13.432], [0.564, 1.267, 5.675], [9.831, 1.369, 14.742], [8.22, 1.629, 8.56], [7.611, 7.959, 10.102], [4.218, 5.105, 10.608], [4.979, 0.571, 7.526], [3.121, 4.092, 7.943], [6.444, 2.386, 14.323], [10.271, 10.233, 11.92], [8.103, 5.49, 11.835], [8.508, 2.124, 5.52], [0.696, 2.149, 12.617], [9.2, 8.319, 6.137], [1.702, 8.358, 9.202], [8.0, 7.351, 5.531], [5.489, 0.995, 10.089], [5.835, 0.018, 8.778], [6.036, 8.668, 13.394], [1.862, 1.843, 9.037], [3.276, 1.653, 5.891], [4.596, 7.67, 9.299], [8.441, 2.314, 9.986], [3.22, 4.949, 9.306], [9.543, 6.002, 14.007], [0.088, 8.651, 11.784], [8.892, 5.936, 9.379], [0.483, 8.485, 10.153], [7.012, 6.582, 7.808], [7.884, 7.159, 11.52], [3.934, 6.487, 6.43], [3.102, 8.2, 9.901], [9.583, 1.3, 7.757], [5.411, 6.386, 5.736], [4.66, 1.943, 6.71], [0.157, 7.94, 5.488], [6.974, 6.236, 6.207], [2.286, 0.18, 11.844], [3.152, 2.052, 10.021], [10.438, 2.678, 13.968], [1.915, 0.639, 7.946], [9.534, 1.0, 6.153], [1.792, 3.168, 8.075], [2.84, 7.321, 5.571], [8.152, 7.243, 8.769], [7.395, 0.229, 8.372], [2.162, 9.77, 5.685], [4.149, 7.168, 7.872], [7.429, 4.682, 5.889], [3.195, 5.057, 6.655], [1.643, 8.293, 6.068], [4.141, 1.064, 14.865], [5.146, 6.437, 10.164], [9.048, 9.944, 5.886], [7.467, 2.858, 7.802], [6.632, 10.111, 13.159], [5.097, 3.697, 10.687], [4.885, 2.355, 14.104], [4.41, 3.12, 7.799], [1.981, 0.748, 6.3], [4.572, 2.134, 10.831], [0.708, 1.435, 10.08], [5.455, 9.006, 9.15], [7.066, 5.048, 14.233], [7.337, 3.072, 6.194], [9.196, 7.953, 7.74], [1.437, 8.235, 7.665], [0.858, 0.917, 11.618], [8.837, 3.09, 17.589], [0.404, 8.433, 19.884], [2.239, 0.474, 23.084], [0.487, 6.873, 23.508], [3.913, 3.154, 19.776], [2.243, 9.721, 21.5], [1.925, 1.18, 17.004], [5.74, 9.728, 21.496], [9.238, 0.475, 23.082], [5.74, 7.201, 21.697], [9.58, 9.991, 19.269], [5.739, 0.478, 23.081], [9.304, 5.901, 18.91], [7.704, 0.46, 19.28], [5.739, 1.951, 21.691], [7.599, 1.486, 17.501], [7.491, 8.315, 21.98], [7.49, 4.433, 23.453], [5.739, 5.728, 23.085], [0.491, 3.06, 21.982], [3.991, 4.432, 23.457], [2.336, 7.111, 18.564], [7.498, 6.967, 18.67], [0.484, 0.102, 16.137], [6.177, 8.488, 17.802], [5.658, 6.003, 18.96], [2.243, 6.316, 14.54], [0.817, 0.502, 19.452], [0.49, 4.43, 23.453], [9.24, 7.196, 21.687], [0.541, 3.165, 19.769], [7.493, 6.875, 23.507], [7.371, 8.49, 19.955], [7.49, 3.065, 21.979], [2.24, 7.194, 21.694], [9.458, 0.477, 17.467], [3.988, 8.313, 21.984], [9.297, 3.934, 19.259], [7.49, 9.683, 23.455], [0.488, 9.68, 23.451], [7.419, 3.344, 19.848], [2.24, 1.944, 21.692], [4.18, 8.557, 19.796], [8.951, 8.298, 17.924], [3.988, 6.873, 23.512], [5.59, 4.033, 19.293], [9.241, 1.947, 21.692], [9.686, 8.786, 15.293], [6.132, 3.586, 17.375], [2.159, 2.24, 18.84], [3.989, 3.064, 21.982], [3.242, 10.32, 13.532], [7.335, 6.396, 16.727], [0.369, 7.194, 18.137], [2.239, 5.724, 23.086], [5.739, 4.479, 21.498], [3.989, 1.624, 23.508], [3.991, 9.682, 23.457], [2.283, 9.486, 19.161], [7.489, 1.625, 23.506], [9.237, 9.724, 21.497], [1.805, 9.873, 14.708], [5.809, 9.919, 19.308], [9.241, 4.473, 21.496], [0.49, 1.622, 23.511], [2.428, 3.762, 17.479], [4.206, 7.39, 17.906], [3.442, 0.62, 19.125], [9.239, 5.726, 23.079], [0.564, 6.216, 16.445], [0.491, 8.31, 21.979], [2.242, 4.472, 21.501], [5.666, 0.852, 17.868], [3.921, 0.543, 16.901], [8.406, 4.242, 10.119], [0.404, 7.192, 14.688], [4.227, 3.721, 14.767], [3.585, 9.152, 17.326], [3.046, 7.011, 12.939], [6.578, 7.519, 12.375], [1.027, 3.529, 14.797], [0.896, 9.092, 17.501], [6.374, 8.084, 14.865], [4.31, 5.93, 16.438], [6.062, 5.008, 15.942], [4.418, 1.892, 12.49], [2.5, 4.585, 15.697], [7.78, 8.699, 16.115], [1.228, 7.984, 12.701], [7.693, 0.932, 14.123], [9.23, 7.862, 12.068], [7.439, 0.147, 15.943]]}, "structure_after_r2SCAN": {"cell_angstrom": [10.5, 10.5, 29.0], "elements": "O O O O Si O O Si O Si O Si O O O O O Si Si O O Si Si Si O Si O O O Si O O O Si Si O O O Si O Si O O Si O Si O O Si O O O O O Si O O O O O O Si O Si Si O O O Si O O Si O O Hf O O O O O Hf O Hf Hf O O O Hf Hf O Hf Hf O O Hf Hf O O O O O O O O O Hf O O Hf Hf O O O O O O O Hf O O O Hf Hf Hf O Hf Hf O O O Hf O O O Hf O O O Hf O Hf O Hf O O Mg Mg Zr O O Mg O O O O O Zr O Zr Zr O Mg O O", "tags": "11101010110011101010101001111111010100000111000000000001100111001111000111221212221211212222211111112212122121221211212111211122221221122111212211111111111111111111", "positions_angstrom": [[3.429, 5.379, 11.896], [4.022, 8.487, 13.179], [8.484, 3.523, 13.42], [5.884, 2.443, 5.76], [7.88, 5.05, 13.429], [0.564, 1.267, 5.675], [9.276, 1.3, 14.638], [8.22, 1.629, 8.56], [7.61, 8.01, 10.065], [4.217, 5.091, 10.584], [4.979, 0.571, 7.526], [3.121, 4.092, 7.943], [5.787, 2.514, 14.541], [10.02, 10.249, 11.676], [7.796, 5.582, 11.791], [8.508, 2.124, 5.52], [-0.02, 2.288, 12.444], [9.2, 8.319, 6.137], [1.659, 8.326, 9.2], [8.0, 7.351, 5.531], [5.496, 1.005, 10.076], [5.835, 0.018, 8.778], [5.703, 8.739, 13.372], [1.862, 1.843, 9.037], [3.276, 1.653, 5.891], [4.56, 7.68, 9.309], [8.438, 2.325, 9.98], [3.206, 4.969, 9.287], [8.982, 6.026, 14.076], [-0.05, 8.698, 11.666], [8.869, 5.924, 9.378], [0.385, 8.444, 10.07], [7.012, 6.582, 7.808], [7.739, 7.254, 11.526], [3.934, 6.487, 6.43], [3.055, 8.194, 9.907], [9.583, 1.3, 7.757], [5.411, 6.386, 5.736], [4.66, 1.943, 6.71], [0.157, 7.94, 5.488], [6.974, 6.236, 6.207], [1.938, 0.469, 12.1], [3.154, 1.998, 9.986], [9.818, 2.658, 13.906], [1.915, 0.639, 7.946], [9.534, 1.0, 6.153], [1.792, 3.168, 8.075], [2.84, 7.321, 5.571], [8.152, 7.243, 8.769], [7.395, 0.229, 8.372], [2.162, 9.77, 5.685], [4.149, 7.168, 7.872], [7.429, 4.682, 5.889], [3.195, 5.057, 6.655], [1.643, 8.293, 6.068], [3.571, 0.867, 14.664], [5.114, 6.453, 10.176], [9.048, 9.944, 5.886], [7.467, 2.858, 7.802], [6.122, 10.26, 13.211], [5.124, 3.706, 10.562], [4.28, 2.24, 14.025], [4.41, 3.12, 7.799], [1.981, 0.748, 6.3], [4.569, 2.155, 10.788], [0.649, 1.526, 10.021], [5.413, 9.017, 9.146], [6.401, 5.047, 14.016], [7.337, 3.072, 6.194], [9.196, 7.953, 7.74], [1.437, 8.235, 7.665], [0.504, 1.05, 11.568], [8.351, 2.804, 17.498], [-0.172, 8.087, 19.762], [1.674, 0.122, 22.961], [-0.079, 6.52, 23.385], [3.328, 2.856, 19.641], [1.677, 9.368, 21.377], [1.309, 1.023, 16.861], [5.174, 9.376, 21.373], [8.673, 0.123, 22.959], [5.174, 6.849, 21.574], [8.982, 9.65, 19.195], [5.174, 0.125, 22.958], [8.786, 5.602, 18.728], [7.147, 0.162, 19.252], [5.174, 1.599, 21.568], [6.907, 1.359, 17.575], [6.925, 7.962, 21.857], [6.924, 4.08, 23.33], [5.173, 5.375, 22.962], [-0.075, 2.708, 21.859], [3.425, 4.079, 23.334], [1.789, 6.838, 18.435], [6.927, 6.606, 18.381], [-0.166, -0.074, 16.101], [5.677, 8.182, 17.629], [5.067, 5.734, 18.883], [1.73, 6.207, 14.289], [0.159, 0.205, 19.348], [-0.076, 4.078, 23.33], [8.674, 6.844, 21.564], [-0.046, 2.878, 19.676], [6.927, 6.522, 23.384], [6.864, 8.113, 19.804], [6.925, 2.712, 21.856], [1.674, 6.841, 21.571], [8.73, 0.085, 17.335], [3.423, 7.96, 21.861], [8.733, 3.667, 19.172], [6.924, 9.33, 23.332], [-0.078, 9.328, 23.328], [6.842, 3.009, 19.691], [1.674, 1.591, 21.569], [3.625, 8.282, 19.648], [8.408, 7.956, 17.742], [3.422, 6.521, 23.389], [4.995, 3.78, 19.214], [8.675, 1.594, 21.57], [9.161, 8.766, 15.182], [5.529, 3.185, 17.322], [1.549, 2.031, 18.721], [3.423, 2.711, 21.859], [2.621, 9.909, 13.638], [6.663, 5.785, 16.643], [-0.173, 6.929, 18.01], [1.673, 5.371, 22.962], [5.173, 4.127, 21.375], [3.423, 1.271, 23.385], [3.425, 9.329, 23.334], [1.697, 9.197, 19.081], [6.923, 1.272, 23.383], [8.671, 9.372, 21.374], [1.153, 9.491, 14.798], [5.344, 9.525, 19.245], [8.675, 4.121, 21.373], [-0.076, 1.269, 23.388], [1.751, 3.607, 17.406], [3.655, 7.116, 17.757], [2.73, 0.365, 18.933], [8.674, 5.374, 22.956], [0.196, 6.098, 16.238], [-0.075, 7.957, 21.856], [1.676, 4.12, 21.378], [5.054, 0.5, 17.901], [3.324, 0.276, 16.913], [8.308, 4.268, 10.184], [-0.008, 7.216, 14.56], [3.502, 3.533, 14.675], [3.027, 8.854, 17.14], [2.834, 6.841, 12.88], [6.439, 7.752, 12.29], [0.398, 3.484, 14.736], [0.312, 8.866, 17.429], [6.102, 8.098, 14.8], [3.711, 5.614, 16.322], [5.423, 4.527, 15.723], [4.308, 2.033, 12.383], [1.839, 4.539, 15.676], [7.344, 8.853, 16.123], [1.176, 8.147, 12.548], [7.141, 1.097, 14.182], [9.173, 7.82, 12.079], [6.762, 0.236, 15.893]]}, "run_times": ["melt and quench of 2 cells with the learned potential PET-MAD, 64 runs (164 atoms): 2,145 to 4,724 s each on 4 vCPUs (AMD EPYC, Intel Xeon).", "r²SCAN relaxation, 127 runs (164 atoms): 98 to 1,416 s each on 16 vCPUs (AMD EPYC, Intel Xeon).", "HSE06 single point, 4 runs (164 atoms): 370 to 740 s each on 16 vCPUs (AMD EPYC, Intel Xeon)."]}